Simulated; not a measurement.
{"formula": "Ba2W3O10", "space_group": "C2/m", "property": "surface energy and band edges", "of": {"face": "(1 1 -1)", "terminations": ["O, with BaO at 0.71 Å beneath it as cut", "O, with O at 0.19 Å and BaO at 0.71 Å beneath it as cut"]}, "method": {"name": "r²SCAN+U (U = 3 eV on W) on a slab", "program": "dft"}, "notes": ["The cut isn't flat, but goes round some atoms.", "The cut breaks 16.5 Ba–O (2.66 to 3.23 Å) and 5.9 W–O (2.00 to 2.12 Å) bonds per nm², for the two new faces together.", "The slab's two sides differ, so its energy and stress are their means, and any pair of numbers is in the order of the terminations.", "In the slab, the orbitals that have a U started from the crystal's own filling. The free atoms were slightly shaken. The outer ions' other fillings weren't searched, and one may lie lower.", "The slab is bare and stoichiometric. A learned potential (PET-OMat) chose its cut and starting positions, from which r²SCAN+U relaxed it, with its middle held.", "The values leave out spin–orbit coupling.", "The remaining notes are on the crystal's structure and ground state.", "The gap in r²SCAN+U may be too narrow, but a U on Mo or W can also open a gap in a crystal that is really a metal.", "The magnetic orders were compared without spin–orbit coupling, which is strong on W, and can change which is lowest.", "r²SCAN+U can choose the wrong magnetic order, or give one to a crystal that really has none.", "A U can give moments to a compound with one d electron that really has none, as it does the metal SrVO₃, and VO₂, whose ions really pair."], "caution": "Some of these results are doubtful; see the notes after them.", "structure": {"cell": {"a": 18.548, "b": 6.134, "c": 7.816, "beta": 113.06}, "sites": [["Ba", "4i", 0.1084, 0, 0.7188], ["Ba", "4i", 0.2092, 0, 0.3151], ["W", "4g", 0, 0.247, 0], ["W", "4i", 0.3153, 0, 0.9794], ["W", "4i", 0.4187, 0, 0.5289], ["O", "4e", 0.25, 0.25, 0], ["O", "4h", 0, 0.2979, 0.5], ["O", "4i", 0.0227, 0, 0.1751], ["O", "4i", 0.2703, 0, 0.7314], ["O", "4i", 0.3684, 0, 0.2528], ["O", "4i", 0.473, 0, 0.7996], ["O", "8j", 0.1039, 0.2701, 0.0191], ["O", "8j", 0.143, 0.2722, 0.4763]], "relaxed_in": "r²SCAN+U (U = 3 eV on W)", "starting_structure": "a calculated one from the Alexandria database", "slab": {"atoms": 90, "thickness_A": 14.5, "surface_cell": {"a": 9.77, "b": 9.94, "gamma": 60.9}}}, "values": {"mean_surface_energy_J_per_m2": null, "ionisation_energy_eV": null, "electron_affinity_eV": null}, "ground_state": {"method": "r²SCAN+U", "program": "dft", "energy_above_hull_meV_per_atom": 41, "magnetic_order": "antiferromagnetic"}, "notes_on_the_results": {"notes": ["The slab, or the cell that it's set against, may not have kept the crystal's state of spins and orbitals. So its figures are unreliable, and none is given as a value.", "The remaining notes are on the crystal's structure and ground state.", "A U works against bonds between atoms of Mo or W, and favours moments in their place. In this crystal, atoms of Mo or W have moments, and their polyhedra share edges or faces. Not all such neighbours really bond. But if these do, their moments, their couplings and the gap may be false, and a form with shorter bonds may be more stable. An oxide may also seem much more stable than it is: of 36 with such moments, the U lowered the energy above the hull in 28, and by over 100 meV per atom in 11."], "on_the_method": {"known_error": "None applies, since it gives no value."}}, "run_times": {"this_property": ["The learned potential PET-OMat, first guess at the structure, which DFT may not use (30 atoms): 11 s on 4 vCPUs (AMD EPYC).", "The learned potential PET-OMat, screening and relaxations of candidate slabs, 4 runs: from 2.2 min (at most 96 atoms, 1 face) to 11 min (at most 96 atoms, 11 faces) on 16 vCPUs, summing to 23 min.", "r²SCAN+U single point, 15 runs (spin-polarised): from 16 s (60 atoms, 4 k-points, cell with vacuum) to 9.1 min (150 atoms, 9 k-points, cell with vacuum) on 16 vCPUs (AMD EPYC), summing to 28 min.", "r²SCAN+U relaxation in a fixed cell, 10 runs (spin-polarised): from 58 s (30 atoms, 36 k-points, 6 steps) to 4.9 min (90 atoms, 9 k-points, cell with vacuum, 7 steps) on 16 vCPUs (AMD EPYC), summing to 25 min.", "r²SCAN+U single point with band energies, 4 runs (spin-polarised): from 27 s (30 atoms, 36 k-points, bands at 1 k-point) to 4.9 min (90 atoms, 12 k-points, bands at 20 k-points, cell with vacuum) on 16 vCPUs (AMD EPYC), summing to 14 min.", "HSE06 single point with band energies, 2 runs (30 atoms, 36 k-points, bands at 4 k-points, spin-polarised): 2.0 to 2.3 min each on 32 vCPUs (AMD EPYC).", "PBEsol+U single point, 2 runs (30 atoms, 8 k-points, spin-polarised): 21 to 23 s each on 4 vCPUs (AMD EPYC).", "PBEsol+U search for the lowest filling of the orbitals (30 atoms, 8 k-points, spin-polarised, light settings): 1.9 min on 4 vCPUs (AMD EPYC).", "HSE06 single point, 2 runs (60 atoms, 4 k-points, spin-polarised, cell with vacuum): 88 min to 1.8 h each on 16 vCPUs (AMD EPYC).", "HSE06 single point, with its SCF unconverged, 2 runs (60 atoms, 4 k-points, spin-polarised, cell with vacuum): 14 to 42 min each on 16 vCPUs (AMD EPYC).", "Together these used 93 vCPU-hours.", "These runs were for 4 cuts of its faces together."]}}